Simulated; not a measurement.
{"formula": "TlInGa2Cl8", "space_group": "P-3", "property": "spin–orbit splittings at the band edges", "method": {"name": "r²SCAN with spin–orbit coupling", "program": "dft", "known_error": "In our tests on 11 semiconductors with no atom heavier than tellurium, r²SCAN's split-off energies were typically 5% under the measured ones (in Carrier and Wei, arXiv:cond-mat/0403409), while its gaps are usually too narrow, and its spin splittings have had only one test against measurement (Sakano et al., arXiv:1205.3005)."}, "notes": ["The bands, and so the gap, were made self-consistent with spin–orbit coupling, with no atom moved.", "The crystal has an inversion, which with time reversal keeps every level twofold, so no band's spins are split.", "The remaining notes are on the crystal's structure and ground state.", "Without spin–orbit coupling, the gap in r²SCAN+rVV10 of a halide of Tl or Pb is typically about 10% too narrow.", "With spin–orbit coupling a gap in r²SCAN+rVV10 is usually too narrow, so it needn't be nearer the real one than the gap without."], "values": {"r²SCAN_gap_without_the_coupling_eV": 3.98, "r²SCAN_gap_with_the_coupling_eV": 3.72, "valence_top_at": "A", "conduction_bottom_at": "M", "valence_spin_splitting_meV": 0, "valence_spin_splitting_coefficient_α_eV_Å": 0, "conduction_spin_splitting_meV": 0, "conduction_spin_splitting_coefficient_α_eV_Å": 0}, "structure": {"cell": {"a": 6.306, "c": 10.409}, "sites": [["Tl", "1a", 0, 0, 0], ["In", "1b", 0, 0, 0.5], ["Ga", "2d", "1/3", "2/3", 0.2106], ["Cl", "2d", "1/3", "2/3", 0.0015], ["Cl", "6g", 0.0041, 0.3394, 0.2774]], "relaxed_in": "r²SCAN+rVV10", "starting_structure": "a calculated one from the Alexandria database"}, "ground_state": {"method": "r²SCAN+rVV10", "program": "dft", "energy_above_hull_meV_per_atom": 28, "magnetic_order": "none"}, "notes_on_the_results": {"notes": ["Without the coupling, neither edge is a threefold level that lies clear of the other bands, so no split-off energy is given."]}, "run_times": {"this_property": ["r²SCAN single point, 2 runs (12 atoms): 7 s (36 k-points) and 12 s (150 k-points) on 4 vCPUs (Intel Xeon).", "r²SCAN single point with band energies (12 atoms, 36 k-points, bands at 50 k-points): 6 s on 16 vCPUs (AMD EPYC).", "r²SCAN single point with band energies (12 atoms, 36 k-points, bands at 5 k-points): 9 s on 4 vCPUs (Intel Xeon).", "r²SCAN+SOC single point with band energies (12 atoms, 36 k-points, with a search for the band edges over many further k-points): 9 s on 16 vCPUs (AMD EPYC).", "Together these used 5.9 vCPU-minutes."]}}